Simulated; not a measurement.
{"material": "amorphous Al₀.₈Y₀.₂O₁.₂₉N₀.₁₄ on 4H-SiC", "family": "amorphous insulators on GaN and silicon carbide", "design": {"channel": "4H-SiC", "host": "Al", "guest": "Y", "share": 0.2, "nitrogen": 0.1}, "what": "one periodic stack of amorphous Al₀.₈Y₀.₂O₁.₂₉N₀.₁₄ and 4H-SiC(0001), with two interfaces", "formula": "Al36Y9C120H24N7O69Si120", "method": "Quenched from the melt with the learned potential PET-MAD, and partly relaxed in r²SCAN with the channel's inner planes held. The barriers use this stack's line-up, HSE06 edges for the channel, and dielectric-dependent PBE0 edges for the vibrating glass. The channel is two mirrored halves, whose backs are capped with hydrogen and face each other across a gap.", "check_against_measurements": {"summary": "Barriers for holes were compared with 18 photoemission values from three groups, mostly of simple oxides on GaN. A change of insulator within one group's values was 0.63 eV off, against 1.03 eV for predicting no change, but among the metal oxides alone it was hardly better than predicting no change. Barriers for electrons failed the same check (1.6 eV off, no better than no change), and oxynitrides, the interface's own dipole and the other properties are unchecked.", "properties": {"barrier for holes": {"bar": "missed, with an error in a change of 0.63 eV, where 0.5 was allowed and predicting no change gives 1.03", "least_change_taken_as_resolved": "0.65 eV"}}, "failed": {"barrier for electrons": "an error in a change of 1.63 eV, against a bar of 0.50 and 1.60 for predicting no change"}}, "known_limit": "Against 12 measured cases on GaN and SiC, ten of this method's conduction edges were within about 0.8 eV, as often high as low. MgO's was about 3 eV too low, and that of an oxide of Al and Ti 1.5 eV too high. So a change in the barrier for electrons between insulators was no better than predicting none.", "caveats": ["By our own rule, a cell is partly crystallised if its cations' strongest Bragg peak is over half a perfect crystal's. Glassy ones have 0.15 to 0.4 of it, and some lie between.", "The hybrid's gaps of these glasses can miss those of real films by about 2 eV either way. Silica's is 9.9 eV against a measured 8.9 (Afanas'ev and Stesmans, 2000), and MgO's barriers on GaN are 2.3 eV for holes and 0.1 for electrons, against a measured 1.2 and 2.8 (Supardan and colleagues, 2019)."], "against_photoemission": "This very pair wasn't compared. In the check's Al₂O₃ on 4H-SiC, the insulator's conduction edge over the channel's valence edge is 0.82 eV below one group's measured value, and the barrier for holes is 0.71 eV above one group's measured value. Nitrogen moves the valence edge, and this design may miss by another amount.", "quench_ps": 13.8, "partly_crystallised": false, "strongest_bragg_peak_of_the_cations": 0.225, "barriers_ev": {"electrons": 0.957, "holes": 2.0}, "r2scan_gap_at_one_k_point_ev": 2.981, "largest_force_left_ev_angstrom": 0.068, "structure_from_learned_potential": {"lattice_angstrom": [[9.228, 5.328, 0.0], [-9.228, 5.328, 0.0], [0.0, 0.0, 44.733]], "sites_fractional": [["Si", 0.0093, 0.5013, 0.6133], ["Si", 0.1713, 0.8392, 0.6133], ["Si", 1.0, 0.9975, 0.6138], ["Si", 0.1721, 0.3365, 0.612], ["Si", 0.3423, 0.6728, 0.6148], ["Si", 0.3342, 0.1684, 0.6123], ["Si", 0.5017, 0.5002, 0.6129], ["Si", 0.6726, 0.8404, 0.6115], ["Si", 0.5041, 0.0154, 0.6153], ["Si", 0.6775, 0.3404, 0.6115], ["Si", 0.8353, 0.6686, 0.6114], ["Si", 0.8416, 0.1711, 0.6121], ["C", 0.1742, 0.6722, 0.6001], ["C", 0.3357, 0.0039, 0.5987], ["C", 0.1667, 0.1666, 0.5991], ["C", 0.3377, 0.5042, 0.5989], ["C", 0.5041, 0.8426, 0.6004], ["C", 0.5044, 0.335, 0.5991], ["C", 0.6668, 0.6682, 0.5988], ["C", 0.8395, 0.004, 0.5981], ["C", 0.6736, 0.1712, 0.5991], ["C", 0.8419, 0.5052, 0.5976], ["C", 0.0034, 0.836, 0.5988], ["C", 0.0064, 0.336, 0.5981], ["Si", 0.1681, 0.6678, 0.5571], ["Si", 0.3338, 0.0003, 0.5565], ["Si", 0.1659, 0.166, 0.5565], ["Si", 0.334, 0.5011, 0.5565], ["Si", 0.5, 0.8353, 0.5572], ["Si", 0.5007, 0.3336, 0.5565], ["Si", 0.666, 0.6664, 0.5564], ["Si", 0.8348, 0.0008, 0.5561], ["Si", 0.6675, 0.1668, 0.5565], ["Si", 0.8351, 0.5009, 0.556], ["Si", 0.0009, 0.834, 0.5564], ["Si", 0.001, 0.3338, 0.5561], ["C", 0.1667, 0.5, 0.5424], ["C", 0.3333, 0.8333, 0.5424], ["C", 0.1667, 1.0, 0.5424], ["C", 0.3333, 0.3333, 0.5424], ["C", 0.5, 0.6667, 0.5424], ["C", 0.5, 0.1667, 0.5424], ["C", 0.6667, 0.5, 0.5424], ["C", 0.8333, 0.8333, 0.5424], ["C", 0.6667, 1.0, 0.5424], ["C", 0.8333, 0.3333, 0.5424], ["C", 0.0, 0.6667, 0.5424], ["C", 0.0, 0.1667, 0.5424], ["Si", 0.1667, 0.5, 0.5], ["Si", 0.3333, 0.8333, 0.5], ["Si", 0.1667, 1.0, 0.5], ["Si", 0.3333, 0.3333, 0.5], ["Si", 0.5, 0.6667, 0.5], ["Si", 0.5, 0.1667, 0.5], ["Si", 0.6667, 0.5, 0.5], ["Si", 0.8333, 0.8333, 0.5], ["Si", 0.6667, 1.0, 0.5], ["Si", 0.8333, 0.3333, 0.5], ["Si", 0.0, 0.6667, 0.5], ["Si", 0.0, 0.1667, 0.5], ["C", 0.1667, 0.6667, 0.4859], ["C", 0.3333, 0.0, 0.4859], ["C", 0.1667, 0.1667, 0.4859], ["C", 0.3333, 0.5, 0.4859], ["C", 0.5, 0.8333, 0.4859], ["C", 0.5, 0.3333, 0.4859], ["C", 0.6667, 0.6667, 0.4859], ["C", 0.8333, 0.0, 0.4859], ["C", 0.6667, 0.1667, 0.4859], ["C", 0.8333, 0.5, 0.4859], ["C", 0.0, 0.8333, 0.4859], ["C", 0.0, 0.3333, 0.4859], ["Si", 0.1667, 0.6667, 0.4437], ["Si", 0.3333, 0.0, 0.4437], ["Si", 0.1667, 0.1667, 0.4437], ["Si", 0.3333, 0.5, 0.4437], ["Si", 0.5, 0.8333, 0.4437], ["Si", 0.5, 0.3333, 0.4437], ["Si", 0.6667, 0.6667, 0.4437], ["Si", 0.8333, 0.0, 0.4437], ["Si", 0.6667, 0.1667, 0.4437], ["Si", 0.8333, 0.5, 0.4437], ["Si", 0.0, 0.8333, 0.4437], ["Si", 0.0, 0.3333, 0.4437], ["C", 1.0, 0.5, 0.4298], ["C", 0.1667, 0.8333, 0.4298], ["C", 0.0, 0.0, 0.4298], ["C", 0.1667, 0.3333, 0.4298], ["C", 0.3333, 0.6667, 0.4298], ["C", 0.3333, 0.1667, 0.4298], ["C", 0.5, 0.5, 0.4298], ["C", 0.6667, 0.8333, 0.4298], ["C", 0.5, 1.0, 0.4298], ["C", 0.6667, 0.3333, 0.4298], ["C", 0.8333, 0.6667, 0.4298], ["C", 0.8333, 0.1667, 0.4298], ["Si", 1.0, 0.5, 0.3875], ["Si", 0.1667, 0.8333, 0.3875], ["Si", 0.0, 0.0, 0.3875], ["Si", 0.1667, 0.3333, 0.3875], ["Si", 0.3333, 0.6667, 0.3875], ["Si", 0.3333, 0.1667, 0.3875], ["Si", 0.5, 0.5, 0.3875], ["Si", 0.6667, 0.8333, 0.3875], ["Si", 0.5, 1.0, 0.3875], ["Si", 0.6667, 0.3333, 0.3875], ["Si", 0.8333, 0.6667, 0.3875], ["Si", 0.8333, 0.1667, 0.3875], ["C", 0.1667, 0.6667, 0.3734], ["C", 0.3333, 0.0, 0.3734], ["C", 0.1667, 0.1667, 0.3734], ["C", 0.3333, 0.5, 0.3734], ["C", 0.5, 0.8333, 0.3734], ["C", 0.5, 0.3333, 0.3734], ["C", 0.6667, 0.6667, 0.3734], ["C", 0.8333, 0.0, 0.3734], ["C", 0.6667, 0.1667, 0.3734], ["C", 0.8333, 0.5, 0.3734], ["C", 0.0, 0.8333, 0.3734], ["C", 0.0, 0.3333, 0.3734], ["H", 0.1667, 0.6667, 0.3495], ["H", 0.3333, 0.0, 0.3495], ["H", 0.1667, 0.1667, 0.3495], ["H", 0.3333, 0.5, 0.3495], ["H", 0.5, 0.8333, 0.3495], ["H", 0.5, 0.3333, 0.3495], ["H", 0.6667, 0.6667, 0.3495], ["H", 0.8333, 0.0, 0.3495], ["H", 0.6667, 0.1667, 0.3495], ["H", 0.8333, 0.5, 0.3495], ["H", 0.0, 0.8333, 0.3495], ["H", 0.0, 0.3333, 0.3495], ["Si", 0.9982, 0.5026, 0.0014], ["Si", 0.1663, 0.8364, 0.0013], ["Si", 0.9984, 0.0047, 0.9986], ["Si", 0.1639, 0.3372, 0.9983], ["Si", 0.3323, 0.6701, 0.0019], ["Si", 0.3331, 0.1694, 0.9993], ["Si", 0.5001, 0.5095, 0.999], ["Si", 0.6664, 0.838, 0.0025], ["Si", 0.4948, 0.0032, 0.9987], ["Si", 0.664, 0.338, 0.9993], ["Si", 0.8351, 0.6711, 0.0006], ["Si", 0.8325, 0.173, 0.9992], ["C", 0.1654, 0.6691, 0.0149], ["C", 0.3318, 0.003, 0.0144], ["C", 0.166, 0.1707, 0.0124], ["C", 0.3313, 0.502, 0.0135], ["C", 0.4987, 0.8386, 0.0144], ["C", 0.4981, 0.3395, 0.0132], ["C", 0.6675, 0.6706, 0.0144], ["C", 0.8334, 0.0048, 0.0142], ["C", 0.6625, 0.1692, 0.0129], ["C", 0.8312, 0.502, 0.0143], ["C", 0.0006, 0.8391, 0.0138], ["C", 0.0, 0.3373, 0.0143], ["Si", 0.1664, 0.6668, 0.0569], ["Si", 0.3334, 0.0008, 0.0564], ["Si", 0.1664, 0.1674, 0.0556], ["Si", 0.3327, 0.4996, 0.0561], ["Si", 0.4999, 0.835, 0.0566], ["Si", 0.4996, 0.3346, 0.0558], ["Si", 0.6668, 0.6669, 0.0565], ["Si", 0.8338, 0.0011, 0.0563], ["Si", 0.6657, 0.1669, 0.0557], ["Si", 0.8326, 0.4997, 0.0564], ["Si", 0.0001, 0.8348, 0.0562], ["Si", 0.0001, 0.3338, 0.0563], ["C", 0.1667, 0.5, 0.0702], ["C", 0.3333, 0.8333, 0.0702], ["C", 0.1667, 1.0, 0.0702], ["C", 0.3333, 0.3333, 0.0702], ["C", 0.5, 0.6667, 0.0702], ["C", 0.5, 0.1667, 0.0702], ["C", 0.6667, 0.5, 0.0702], ["C", 0.8333, 0.8333, 0.0702], ["C", 0.6667, 1.0, 0.0702], ["C", 0.8333, 0.3333, 0.0702], ["C", 0.0, 0.6667, 0.0702], ["C", 0.0, 0.1667, 0.0702], ["Si", 0.1667, 0.5, 0.1126], ["Si", 0.3333, 0.8333, 0.1126], ["Si", 0.1667, 1.0, 0.1126], ["Si", 0.3333, 0.3333, 0.1126], ["Si", 0.5, 0.6667, 0.1126], ["Si", 0.5, 0.1667, 0.1126], ["Si", 0.6667, 0.5, 0.1126], ["Si", 0.8333, 0.8333, 0.1126], ["Si", 0.6667, 1.0, 0.1126], ["Si", 0.8333, 0.3333, 0.1126], ["Si", 0.0, 0.6667, 0.1126], ["Si", 0.0, 0.1667, 0.1126], ["C", 0.1667, 0.6667, 0.1267], ["C", 0.3333, 0.0, 0.1267], ["C", 0.1667, 0.1667, 0.1267], ["C", 0.3333, 0.5, 0.1267], ["C", 0.5, 0.8333, 0.1267], ["C", 0.5, 0.3333, 0.1267], ["C", 0.6667, 0.6667, 0.1267], ["C", 0.8333, 0.0, 0.1267], ["C", 0.6667, 0.1667, 0.1267], ["C", 0.8333, 0.5, 0.1267], ["C", 0.0, 0.8333, 0.1267], ["C", 0.0, 0.3333, 0.1267], ["Si", 0.1667, 0.6667, 0.1689], ["Si", 0.3333, 0.0, 0.1689], ["Si", 0.1667, 0.1667, 0.1689], ["Si", 0.3333, 0.5, 0.1689], ["Si", 0.5, 0.8333, 0.1689], ["Si", 0.5, 0.3333, 0.1689], ["Si", 0.6667, 0.6667, 0.1689], ["Si", 0.8333, 0.0, 0.1689], ["Si", 0.6667, 0.1667, 0.1689], ["Si", 0.8333, 0.5, 0.1689], ["Si", 0.0, 0.8333, 0.1689], ["Si", 0.0, 0.3333, 0.1689], ["C", 1.0, 0.5, 0.1828], ["C", 0.1667, 0.8333, 0.1828], ["C", 0.0, 0.0, 0.1828], ["C", 0.1667, 0.3333, 0.1828], ["C", 0.3333, 0.6667, 0.1828], ["C", 0.3333, 0.1667, 0.1828], ["C", 0.5, 0.5, 0.1828], ["C", 0.6667, 0.8333, 0.1828], ["C", 0.5, 1.0, 0.1828], ["C", 0.6667, 0.3333, 0.1828], ["C", 0.8333, 0.6667, 0.1828], ["C", 0.8333, 0.1667, 0.1828], ["Si", 1.0, 0.5, 0.2251], ["Si", 0.1667, 0.8333, 0.2251], ["Si", 0.0, 0.0, 0.2251], ["Si", 0.1667, 0.3333, 0.2251], ["Si", 0.3333, 0.6667, 0.2251], ["Si", 0.3333, 0.1667, 0.2251], ["Si", 0.5, 0.5, 0.2251], ["Si", 0.6667, 0.8333, 0.2251], ["Si", 0.5, 1.0, 0.2251], ["Si", 0.6667, 0.3333, 0.2251], ["Si", 0.8333, 0.6667, 0.2251], ["Si", 0.8333, 0.1667, 0.2251], ["C", 0.1667, 0.6667, 0.2392], ["C", 0.3333, 0.0, 0.2392], ["C", 0.1667, 0.1667, 0.2392], ["C", 0.3333, 0.5, 0.2392], ["C", 0.5, 0.8333, 0.2392], ["C", 0.5, 0.3333, 0.2392], ["C", 0.6667, 0.6667, 0.2392], ["C", 0.8333, 0.0, 0.2392], ["C", 0.6667, 0.1667, 0.2392], ["C", 0.8333, 0.5, 0.2392], ["C", 0.0, 0.8333, 0.2392], ["C", 0.0, 0.3333, 0.2392], ["H", 0.1667, 0.6667, 0.2632], ["H", 0.3333, 0.0, 0.2632], ["H", 0.1667, 0.1667, 0.2632], ["H", 0.3333, 0.5, 0.2632], ["H", 0.5, 0.8333, 0.2632], ["H", 0.5, 0.3333, 0.2632], ["H", 0.6667, 0.6667, 0.2632], ["H", 0.8333, 0.0, 0.2632], ["H", 0.6667, 0.1667, 0.2632], ["H", 0.8333, 0.5, 0.2632], ["H", 0.0, 0.8333, 0.2632], ["H", 0.0, 0.3333, 0.2632], ["O", 0.1683, 0.2653, 0.8776], ["O", 0.5867, 0.9677, 0.7526], ["Al", 0.5536, 0.254, 0.8844], ["O", 0.6424, 0.1413, 0.8325], ["N", 0.3239, 0.3625, 0.7089], ["Al", 0.753, 0.0509, 0.7755], ["Al", 0.1949, 0.4923, 0.7969], ["O", 0.1621, 0.0001, 0.9006], ["O", 0.1275, 0.4743, 0.7018], ["O", 0.4139, 0.3775, 0.8284], ["Al", 0.0029, 0.6684, 0.944], ["O", 0.689, 0.7553, 0.762], ["O", 0.986, 0.0089, 0.9616], ["O", 0.9317, 0.3907, 0.8456], ["Al", 0.0437, 0.8775, 0.6781], ["Al", 0.0213, 0.2989, 0.8648], ["Al", 0.0742, 0.7026, 0.7675], ["Al", 0.842, 0.6415, 0.7158], ["O", 0.648, 0.3355, 0.9626], ["O", 0.3216, 0.1725, 0.6491], ["N", 0.0135, 0.49, 0.6516], ["O", 0.6333, 0.1801, 0.9088], ["N", 0.0605, 0.8337, 0.793], ["O", 0.2318, 0.8528, 0.848], ["O", 0.9061, 0.599, 0.7497], ["O", 0.399, 0.6088, 0.7974], ["Al", 0.8212, 0.0032, 0.9487], ["O", 0.7231, 0.1948, 0.705], ["Al", 0.501, 0.7551, 0.8848], ["O", 0.4849, 0.2473, 0.6935], ["Y", 0.8378, 0.8228, 0.7996], ["O", 0.2167, 0.7488, 0.7441], ["Y", 0.1314, 0.1353, 0.7291], ["O", 0.6485, 0.5843, 0.7108], ["Al", 0.7914, 0.8803, 0.7322], ["O", 0.9813, 0.9757, 0.652], ["Y", 0.2059, 0.6968, 0.684], ["O", 0.3419, 0.1633, 0.9628], ["O", 0.409, 0.6125, 0.8607], ["Y", 0.4893, 0.2909, 0.7883], ["O", 0.918, 0.844, 0.7145], ["Al", 0.2129, 0.0178, 0.798], ["O", 0.4423, 0.7996, 0.9179], ["Al", 0.9961, 0.3468, 0.9452], ["Al", 0.3057, 0.7997, 0.9405], ["Al", 0.7923, 0.1604, 0.9026], ["O", 0.6063, 0.3224, 0.7466], ["O", 0.463, 0.2808, 0.9153], ["O", 0.4754, 0.4549, 0.7605], ["O", 0.8355, 0.6625, 0.6478], ["Al", 0.7925, 0.3048, 0.8189], ["O", 0.416, 0.112, 0.8643], ["O", 0.1599, 0.4167, 0.7612], ["Y", 0.9941, 0.5526, 0.884], ["Al", 0.2519, 0.4712, 0.7273], ["O", 0.8755, 0.5969, 0.9145], ["O", 0.7678, 0.9927, 0.9129], ["O", 0.3473, 0.6852, 0.9651], ["Al", 0.5022, 0.6263, 0.7638], ["O", 0.6926, 0.855, 0.6476], ["O", 0.1497, 0.694, 0.9184], ["O", 0.7083, 0.3646, 0.6477], ["O", 0.3892, 0.0431, 0.8042], ["Al", 0.2225, 0.0018, 0.8655], ["Y", 0.8195, 0.3615, 0.7425], ["Al", 0.0884, 0.7338, 0.824], ["Al", 0.5118, 0.3973, 0.724], ["O", 0.1645, 0.8174, 0.9645], ["O", 0.5089, 0.5447, 0.9627], ["N", 0.4173, 0.9215, 0.7022], ["O", 0.8623, 0.1719, 0.649], ["O", 0.1967, 0.016, 0.6975], ["O", 0.5352, 0.9032, 0.8582], ["Y", 0.6559, 0.5241, 0.9255], ["Al", 0.6131, 0.01, 0.71], ["O", 0.4698, 0.0015, 0.9611], ["O", 0.6697, 0.4332, 0.8735], ["O", 0.1806, 0.3354, 0.6496], ["O", 0.7913, 0.4567, 0.6987], ["O", 0.8134, 0.2359, 0.7834], ["Y", 0.2073, 0.1847, 0.9236], ["Al", 0.5102, 0.7065, 0.9432], ["O", 0.4121, 0.6631, 0.7328], ["O", 0.6657, 0.8432, 0.9652], ["O", 0.7472, 0.9638, 0.81], ["N", 0.709, 0.9154, 0.7012], ["Al", 0.8796, 0.5378, 0.6642], ["O", 0.8494, 0.6684, 0.9644], ["Al", 0.6566, 0.2844, 0.6829], ["O", 0.4843, 0.4858, 0.6501], ["Al", 0.8497, 0.0227, 0.6718], ["O", 0.1531, 0.3403, 0.961], ["O", 0.9286, 0.6572, 0.8452], ["O", 0.3582, 0.6771, 0.6517], ["Al", 0.3998, 0.8359, 0.7388], ["O", 0.5835, 0.6745, 0.91], ["Al", 0.7058, 0.0219, 0.8429], ["Al", 0.4473, 0.0017, 0.8387], ["O", 0.9992, 0.5044, 0.9639], ["O", 0.2499, 0.1481, 0.7709], ["O", 0.5013, 0.0606, 0.6505], ["Al", 0.5142, 0.1794, 0.9426], ["O", 0.7159, 0.4139, 0.8112], ["O", 0.9935, 0.1726, 0.6948], ["O", 0.1763, 0.0815, 0.8338], ["O", 0.1757, 0.8567, 0.6506], ["Al", 0.0348, 0.3356, 0.6725], ["Al", 0.4726, 0.567, 0.8303], ["Al", 0.7392, 0.5343, 0.8406], ["O", 0.1422, 0.3585, 0.8263], ["Al", 0.2346, 0.2714, 0.841], ["O", 0.853, 0.1291, 0.8643], ["Al", 0.3686, 0.0543, 0.6799], ["Al", 0.3353, 0.3275, 0.6688], ["N", 0.8444, 0.1785, 0.9616], ["Y", 0.5531, 0.6908, 0.6809], ["O", 0.8909, 0.0251, 0.7579], ["O", 0.6677, 0.645, 0.8272], ["O", 0.9982, 0.6953, 0.6902], ["O", 0.1146, 0.6118, 0.7997], ["N", 0.9697, 0.3405, 0.9047]]}, "structure_after_r2scan": {"lattice_angstrom": [[9.228, 5.328, 0.0], [-9.228, 5.328, 0.0], [0.0, 0.0, 44.733]], "sites_fractional": [["Si", 0.0062, 0.4959, 0.6133], ["Si", 0.1685, 0.8339, 0.6132], ["Si", 0.9977, 0.9929, 0.6137], ["Si", 0.1691, 0.3319, 0.6117], ["Si", 0.3398, 0.6682, 0.6147], ["Si", 0.3316, 0.1639, 0.6123], ["Si", 0.4985, 0.4951, 0.6128], ["Si", 0.67, 0.836, 0.6117], ["Si", 0.5017, 0.0107, 0.6154], ["Si", 0.6738, 0.3358, 0.6112], ["Si", 0.8336, 0.6646, 0.6116], ["Si", 0.8386, 0.166, 0.612], ["C", 0.1716, 0.6676, 0.6001], ["C", 0.3335, 0.9996, 0.5989], ["C", 0.1646, 0.1628, 0.599], ["C", 0.3352, 0.5001, 0.5988], ["C", 0.5022, 0.8389, 0.6005], ["C", 0.5019, 0.3309, 0.5989], ["C", 0.6651, 0.6644, 0.5991], ["C", 0.8369, 0.9995, 0.5981], ["C", 0.6711, 0.1673, 0.5991], ["C", 0.8391, 0.5011, 0.5977], ["C", 0.0014, 0.8318, 0.5987], ["C", 0.0035, 0.3313, 0.5979], ["Si", 0.1677, 0.667, 0.5571], ["Si", 0.3334, 0.9996, 0.5566], ["Si", 0.1654, 0.1652, 0.5565], ["Si", 0.3336, 0.5005, 0.5565], ["Si", 0.4998, 0.8347, 0.5573], ["Si", 0.5002, 0.3329, 0.5564], ["Si", 0.6657, 0.6657, 0.5565], ["Si", 0.8344, 0.0001, 0.5562], ["Si", 0.6672, 0.1661, 0.5566], ["Si", 0.8349, 0.5004, 0.5561], ["Si", 0.0005, 0.8334, 0.5564], ["Si", 0.0006, 0.333, 0.5561], ["C", 0.1667, 0.5, 0.5424], ["C", 0.3333, 0.8333, 0.5424], ["C", 0.1667, 1.0, 0.5424], ["C", 0.3333, 0.3333, 0.5424], ["C", 0.5, 0.6667, 0.5424], ["C", 0.5, 0.1667, 0.5424], ["C", 0.6667, 0.5, 0.5424], ["C", 0.8333, 0.8333, 0.5424], ["C", 0.6667, 1.0, 0.5424], ["C", 0.8333, 0.3333, 0.5424], ["C", 0.0, 0.6667, 0.5424], ["C", 0.0, 0.1667, 0.5424], ["Si", 0.1667, 0.5, 0.5], ["Si", 0.3333, 0.8333, 0.5], ["Si", 0.1667, 1.0, 0.5], ["Si", 0.3333, 0.3333, 0.5], ["Si", 0.5, 0.6667, 0.5], ["Si", 0.5, 0.1667, 0.5], ["Si", 0.6667, 0.5, 0.5], ["Si", 0.8333, 0.8333, 0.5], ["Si", 0.6667, 1.0, 0.5], ["Si", 0.8333, 0.3333, 0.5], ["Si", 0.0, 0.6667, 0.5], ["Si", 0.0, 0.1667, 0.5], ["C", 0.1667, 0.6667, 0.4859], ["C", 0.3333, 0.0, 0.4859], ["C", 0.1667, 0.1667, 0.4859], ["C", 0.3333, 0.5, 0.4859], ["C", 0.5, 0.8333, 0.4859], ["C", 0.5, 0.3333, 0.4859], ["C", 0.6667, 0.6667, 0.4859], ["C", 0.8333, 0.0, 0.4859], ["C", 0.6667, 0.1667, 0.4859], ["C", 0.8333, 0.5, 0.4859], ["C", 0.0, 0.8333, 0.4859], ["C", 0.0, 0.3333, 0.4859], ["Si", 0.1667, 0.6667, 0.4437], ["Si", 0.3333, 0.0, 0.4437], ["Si", 0.1667, 0.1667, 0.4437], ["Si", 0.3333, 0.5, 0.4437], ["Si", 0.5, 0.8333, 0.4437], ["Si", 0.5, 0.3333, 0.4437], ["Si", 0.6667, 0.6667, 0.4437], ["Si", 0.8333, 0.0, 0.4437], ["Si", 0.6667, 0.1667, 0.4437], ["Si", 0.8333, 0.5, 0.4437], ["Si", 0.0, 0.8333, 0.4437], ["Si", 0.0, 0.3333, 0.4437], ["C", 1.0, 0.5, 0.4298], ["C", 0.1667, 0.8333, 0.4298], ["C", 0.0, 0.0, 0.4298], ["C", 0.1667, 0.3333, 0.4298], ["C", 0.3333, 0.6667, 0.4298], ["C", 0.3333, 0.1667, 0.4298], ["C", 0.5, 0.5, 0.4298], ["C", 0.6667, 0.8333, 0.4298], ["C", 0.5, 1.0, 0.4298], ["C", 0.6667, 0.3333, 0.4298], ["C", 0.8333, 0.6667, 0.4298], ["C", 0.8333, 0.1667, 0.4298], ["Si", 1.0, 0.5, 0.3875], ["Si", 0.1667, 0.8333, 0.3875], ["Si", 0.0, 0.0, 0.3875], ["Si", 0.1667, 0.3333, 0.3875], ["Si", 0.3333, 0.6667, 0.3875], ["Si", 0.3333, 0.1667, 0.3875], ["Si", 0.5, 0.5, 0.3875], ["Si", 0.6667, 0.8333, 0.3875], ["Si", 0.5, 1.0, 0.3875], ["Si", 0.6667, 0.3333, 0.3875], ["Si", 0.8333, 0.6667, 0.3875], ["Si", 0.8333, 0.1667, 0.3875], ["C", 0.1667, 0.6667, 0.3734], ["C", 0.3333, 0.0, 0.3734], ["C", 0.1667, 0.1667, 0.3734], ["C", 0.3333, 0.5, 0.3734], ["C", 0.5, 0.8333, 0.3734], ["C", 0.5, 0.3333, 0.3734], ["C", 0.6667, 0.6667, 0.3734], ["C", 0.8333, 0.0, 0.3734], ["C", 0.6667, 0.1667, 0.3734], ["C", 0.8333, 0.5, 0.3734], ["C", 0.0, 0.8333, 0.3734], ["C", 0.0, 0.3333, 0.3734], ["H", 0.1667, 0.6667, 0.3495], ["H", 0.3333, 0.0, 0.3495], ["H", 0.1667, 0.1667, 0.3495], ["H", 0.3333, 0.5, 0.3495], ["H", 0.5, 0.8333, 0.3495], ["H", 0.5, 0.3333, 0.3495], ["H", 0.6667, 0.6667, 0.3495], ["H", 0.8333, 0.0, 0.3495], ["H", 0.6667, 0.1667, 0.3495], ["H", 0.8333, 0.5, 0.3495], ["H", 0.0, 0.8333, 0.3495], ["H", 0.0, 0.3333, 0.3495], ["Si", 0.9967, 0.4984, 0.0013], ["Si", 0.1647, 0.8318, 0.0008], ["Si", 0.9977, 0.0006, 0.9987], ["Si", 0.163, 0.3336, 0.9982], ["Si", 0.331, 0.6662, 0.0018], ["Si", 0.331, 0.1651, 0.9994], ["Si", 0.4986, 0.5054, 0.999], ["Si", 0.6641, 0.8333, 0.0023], ["Si", 0.4932, 0.999, 0.9987], ["Si", 0.6618, 0.3339, 0.9991], ["Si", 0.8337, 0.6672, 0.0001], ["Si", 0.8308, 0.1691, 0.9989], ["C", 0.1641, 0.6653, 0.0147], ["C", 0.33, 0.9989, 0.0142], ["C", 0.1647, 0.1674, 0.0124], ["C", 0.3302, 0.4987, 0.0135], ["C", 0.4974, 0.8349, 0.0143], ["C", 0.4967, 0.3359, 0.013], ["C", 0.6666, 0.6673, 0.0142], ["C", 0.8317, 0.0009, 0.014], ["C", 0.6617, 0.1662, 0.0128], ["C", 0.8298, 0.4985, 0.014], ["C", 0.9996, 0.8353, 0.0136], ["C", 0.9985, 0.3336, 0.0142], ["Si", 0.1662, 0.6661, 0.0567], ["Si", 0.3329, 0.9998, 0.0562], ["Si", 0.1663, 0.1668, 0.0555], ["Si", 0.3324, 0.4989, 0.056], ["Si", 0.4997, 0.8345, 0.0565], ["Si", 0.4993, 0.3341, 0.0557], ["Si", 0.6669, 0.6663, 0.0564], ["Si", 0.8334, 0.0004, 0.0561], ["Si", 0.6655, 0.1663, 0.0556], ["Si", 0.8322, 0.4991, 0.0562], ["Si", 0.0, 0.8341, 0.056], ["Si", 0.9999, 0.3333, 0.0562], ["C", 0.1667, 0.5, 0.0702], ["C", 0.3333, 0.8333, 0.0702], ["C", 0.1667, 1.0, 0.0702], ["C", 0.3333, 0.3333, 0.0702], ["C", 0.5, 0.6667, 0.0702], ["C", 0.5, 0.1667, 0.0702], ["C", 0.6667, 0.5, 0.0702], ["C", 0.8333, 0.8333, 0.0702], ["C", 0.6667, 1.0, 0.0702], ["C", 0.8333, 0.3333, 0.0702], ["C", 0.0, 0.6667, 0.0702], ["C", 0.0, 0.1667, 0.0702], ["Si", 0.1667, 0.5, 0.1126], ["Si", 0.3333, 0.8333, 0.1126], ["Si", 0.1667, 1.0, 0.1126], ["Si", 0.3333, 0.3333, 0.1126], ["Si", 0.5, 0.6667, 0.1126], ["Si", 0.5, 0.1667, 0.1126], ["Si", 0.6667, 0.5, 0.1126], ["Si", 0.8333, 0.8333, 0.1126], ["Si", 0.6667, 1.0, 0.1126], ["Si", 0.8333, 0.3333, 0.1126], ["Si", 0.0, 0.6667, 0.1126], ["Si", 0.0, 0.1667, 0.1126], ["C", 0.1667, 0.6667, 0.1267], ["C", 0.3333, 0.0, 0.1267], ["C", 0.1667, 0.1667, 0.1267], ["C", 0.3333, 0.5, 0.1267], ["C", 0.5, 0.8333, 0.1267], ["C", 0.5, 0.3333, 0.1267], ["C", 0.6667, 0.6667, 0.1267], ["C", 0.8333, 0.0, 0.1267], ["C", 0.6667, 0.1667, 0.1267], ["C", 0.8333, 0.5, 0.1267], ["C", 0.0, 0.8333, 0.1267], ["C", 0.0, 0.3333, 0.1267], ["Si", 0.1667, 0.6667, 0.1689], ["Si", 0.3333, 0.0, 0.1689], ["Si", 0.1667, 0.1667, 0.1689], ["Si", 0.3333, 0.5, 0.1689], ["Si", 0.5, 0.8333, 0.1689], ["Si", 0.5, 0.3333, 0.1689], ["Si", 0.6667, 0.6667, 0.1689], ["Si", 0.8333, 0.0, 0.1689], ["Si", 0.6667, 0.1667, 0.1689], ["Si", 0.8333, 0.5, 0.1689], ["Si", 0.0, 0.8333, 0.1689], ["Si", 0.0, 0.3333, 0.1689], ["C", 1.0, 0.5, 0.1828], ["C", 0.1667, 0.8333, 0.1828], ["C", 0.0, 0.0, 0.1828], ["C", 0.1667, 0.3333, 0.1828], ["C", 0.3333, 0.6667, 0.1828], ["C", 0.3333, 0.1667, 0.1828], ["C", 0.5, 0.5, 0.1828], ["C", 0.6667, 0.8333, 0.1828], ["C", 0.5, 1.0, 0.1828], ["C", 0.6667, 0.3333, 0.1828], ["C", 0.8333, 0.6667, 0.1828], ["C", 0.8333, 0.1667, 0.1828], ["Si", 1.0, 0.5, 0.2251], ["Si", 0.1667, 0.8333, 0.2251], ["Si", 0.0, 0.0, 0.2251], ["Si", 0.1667, 0.3333, 0.2251], ["Si", 0.3333, 0.6667, 0.2251], ["Si", 0.3333, 0.1667, 0.2251], ["Si", 0.5, 0.5, 0.2251], ["Si", 0.6667, 0.8333, 0.2251], ["Si", 0.5, 1.0, 0.2251], ["Si", 0.6667, 0.3333, 0.2251], ["Si", 0.8333, 0.6667, 0.2251], ["Si", 0.8333, 0.1667, 0.2251], ["C", 0.1667, 0.6667, 0.2392], ["C", 0.3333, 0.0, 0.2392], ["C", 0.1667, 0.1667, 0.2392], ["C", 0.3333, 0.5, 0.2392], ["C", 0.5, 0.8333, 0.2392], ["C", 0.5, 0.3333, 0.2392], ["C", 0.6667, 0.6667, 0.2392], ["C", 0.8333, 0.0, 0.2392], ["C", 0.6667, 0.1667, 0.2392], ["C", 0.8333, 0.5, 0.2392], ["C", 0.0, 0.8333, 0.2392], ["C", 0.0, 0.3333, 0.2392], ["H", 0.1667, 0.6667, 0.2632], ["H", 0.3333, 0.0, 0.2632], ["H", 0.1667, 0.1667, 0.2632], ["H", 0.3333, 0.5, 0.2632], ["H", 0.5, 0.8333, 0.2632], ["H", 0.5, 0.3333, 0.2632], ["H", 0.6667, 0.6667, 0.2632], ["H", 0.8333, 0.0, 0.2632], ["H", 0.6667, 0.1667, 0.2632], ["H", 0.8333, 0.5, 0.2632], ["H", 0.0, 0.8333, 0.2632], ["H", 0.0, 0.3333, 0.2632], ["O", 0.1541, 0.2407, 0.877], ["O", 0.5777, 0.9477, 0.7532], ["Al", 0.5414, 0.2324, 0.8843], ["O", 0.6312, 0.1161, 0.8318], ["N", 0.3174, 0.3479, 0.7084], ["Al", 0.7446, 0.0298, 0.7764], ["Al", 0.1797, 0.4659, 0.7963], ["O", 0.1551, 0.9818, 0.9008], ["O", 0.1213, 0.4601, 0.7013], ["O", 0.397, 0.3506, 0.8278], ["Al", 0.9958, 0.657, 0.9436], ["O", 0.6779, 0.7341, 0.7625], ["O", 0.9852, 0.0026, 0.9616], ["O", 0.9208, 0.3729, 0.8454], ["Al", 0.0357, 0.862, 0.6774], ["Al", 0.011, 0.2809, 0.8646], ["Al", 0.0642, 0.6801, 0.767], ["Al", 0.834, 0.6244, 0.716], ["O", 0.6436, 0.3276, 0.9623], ["O", 0.3179, 0.1657, 0.6489], ["N", 0.0074, 0.4799, 0.6513], ["O", 0.627, 0.1656, 0.9088], ["N", 0.0486, 0.8094, 0.7924], ["O", 0.2155, 0.8252, 0.8482], ["O", 0.8954, 0.5776, 0.7495], ["O", 0.3837, 0.5828, 0.7973], ["Al", 0.8197, 0.9956, 0.9492], ["O", 0.715, 0.1775, 0.7045], ["Al", 0.4827, 0.7288, 0.8841], ["O", 0.4799, 0.2314, 0.6939], ["Y", 0.8255, 0.796, 0.8003], ["O", 0.2062, 0.7273, 0.7434], ["Y", 0.1202, 0.1169, 0.7291], ["O", 0.6413, 0.5675, 0.7106], ["Al", 0.7814, 0.8605, 0.7328], ["O", 0.9762, 0.9659, 0.6517], ["Y", 0.1979, 0.6826, 0.684], ["O", 0.3374, 0.1557, 0.9629], ["O", 0.3896, 0.5837, 0.8607], ["Y", 0.4752, 0.2658, 0.7878], ["O", 0.9092, 0.8269, 0.7149], ["Al", 0.2008, 0.9922, 0.7978], ["O", 0.4334, 0.7852, 0.917], ["Al", 0.9942, 0.3396, 0.9451], ["Al", 0.2969, 0.7848, 0.9399], ["Al", 0.7877, 0.1482, 0.9033], ["O", 0.5958, 0.302, 0.7467], ["O", 0.4529, 0.2628, 0.9149], ["O", 0.4652, 0.4337, 0.7603], ["O", 0.8364, 0.6572, 0.648], ["Al", 0.781, 0.2822, 0.8189], ["O", 0.4056, 0.0862, 0.8644], ["O", 0.1475, 0.3925, 0.7604], ["Y", 0.9851, 0.5372, 0.8837], ["Al", 0.2423, 0.4532, 0.7269], ["O", 0.8653, 0.578, 0.9145], ["O", 0.7714, 0.9833, 0.9131], ["O", 0.345, 0.6786, 0.965], ["Al", 0.4908, 0.6043, 0.7642], ["O", 0.6884, 0.8482, 0.6479], ["O", 0.1412, 0.6805, 0.9178], ["O", 0.702, 0.3571, 0.6475], ["O", 0.3761, 0.0157, 0.804], ["Al", 0.2112, 0.977, 0.8656], ["Y", 0.808, 0.3405, 0.7424], ["Al", 0.0739, 0.7085, 0.8234], ["Al", 0.5035, 0.3792, 0.7238], ["O", 0.1612, 0.8082, 0.9639], ["O", 0.5063, 0.5375, 0.9625], ["N", 0.4098, 0.9062, 0.7028], ["O", 0.859, 0.1637, 0.6489], ["O", 0.1886, 0.0004, 0.6971], ["O", 0.5224, 0.8768, 0.8574], ["Y", 0.6461, 0.5083, 0.9251], ["Al", 0.6052, 0.9935, 0.7107], ["O", 0.4693, 0.9958, 0.9612], ["O", 0.655, 0.4117, 0.8732], ["O", 0.1751, 0.3281, 0.6492], ["O", 0.7842, 0.4395, 0.6985], ["O", 0.804, 0.2151, 0.7834], ["Y", 0.1964, 0.166, 0.9236], ["Al", 0.5076, 0.6984, 0.9429], ["O", 0.4029, 0.6442, 0.7332], ["O", 0.6621, 0.8365, 0.9649], ["O", 0.7412, 0.9425, 0.8108], ["N", 0.703, 0.9008, 0.7016], ["Al", 0.8723, 0.5253, 0.6643], ["O", 0.8473, 0.6632, 0.9639], ["Al", 0.6489, 0.2664, 0.6818], ["O", 0.4784, 0.4773, 0.6499], ["Al", 0.8422, 0.0103, 0.6719], ["O", 0.1514, 0.3351, 0.961], ["O", 0.9118, 0.6356, 0.8441], ["O", 0.354, 0.6694, 0.6515], ["Al", 0.3902, 0.8171, 0.7391], ["O", 0.5727, 0.6586, 0.9092], ["Al", 0.6959, 0.9997, 0.8434], ["Al", 0.4372, 0.9781, 0.8383], ["O", 0.9961, 0.4971, 0.9637], ["O", 0.2384, 0.1227, 0.7706], ["O", 0.499, 0.0542, 0.6509], ["Al", 0.5083, 0.1692, 0.943], ["O", 0.7002, 0.3876, 0.8111], ["O", 0.987, 0.1596, 0.6945], ["O", 0.1635, 0.055, 0.8338], ["O", 0.1691, 0.8448, 0.6504], ["Al", 0.027, 0.323, 0.672], ["Al", 0.4548, 0.5392, 0.8303], ["Al", 0.7232, 0.5092, 0.8401], ["O", 0.1263, 0.3316, 0.8256], ["Al", 0.2179, 0.2436, 0.8405], ["O", 0.8411, 0.1137, 0.8647], ["Al", 0.363, 0.0407, 0.6807], ["Al", 0.3273, 0.3177, 0.6683], ["N", 0.8427, 0.1716, 0.9612], ["Y", 0.547, 0.6786, 0.6809], ["O", 0.8814, 0.0054, 0.7582], ["O", 0.6494, 0.6178, 0.8268], ["O", 0.9907, 0.6809, 0.6905], ["O", 0.1018, 0.5873, 0.799], ["N", 0.966, 0.3279, 0.9045]]}, "definitions": "The barrier for holes is the channel's valence edge less the insulator's, and that for electrons is the insulator's conduction edge less the channel's. By our own rule, the glass's valence edge passes over one filled level for every 20 anions, which in oxides usually puts it 0.2 to 0.7 eV under the highest, and with nitrogen can put it further. Its conduction edge passes over up to as many empty levels that are spread over fewer than ten atoms.", "run_times": ["r²SCAN and HSE06 on the channel's crystal (8 atoms): 8 s on 16 vCPUs (Intel Xeon).", "melt, quench and vibrations of the glass with PET-MAD, 6 runs (119 atoms): 2,649 to 3,465 s each on 4 vCPUs (AMD EPYC).", "r²SCAN relaxation of the glass in the DFT code, 6 runs (119 atoms): 105 to 296 s each on 16 vCPUs (AMD EPYC, Intel Xeon).", "levels of the glass in the DFT code, once with HSE06 and twice with dielectric-dependent PBE0, 6 runs (119 atoms): 175 to 276 s each on 16 vCPUs (AMD EPYC, Intel Xeon).", "melt and quench of the insulator on the channel with PET-MAD, 10 runs (289 atoms): 666 to 1,833 s each on 16 vCPUs (AMD EPYC, Intel Xeon).", "r²SCAN relaxation of the stack in the DFT code, 10 runs (385 atoms): 175 to 347 s each on 16 vCPUs (Intel Xeon)."]}